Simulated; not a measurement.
{"formula": "MnTi4(PO4)6", "space_group": "R-3", "property": "surface energy and band edges", "of": {"face": "(0 1 -1 2)", "termination": "P, with 2 O at 0.35 Å beneath it as cut"}, "method": {"name": "r²SCAN+U (U = 1.7 eV on Mn and 1.4 eV on Ti) on a slab, with HSE06 for the band edges that are marked so", "program": "dft", "known_error": "Magnets with a gap are untested, and on ten faces of other crystals ionisation energies were on average 0.8 eV too low in r²SCAN and 0.4 eV off in HSE06, and up to 1.7 and 1.1 too low. No slab in those tests had a U."}, "notes": ["The slab was started in the crystal's magnetic order, and no other was tried at the face.", "The band edges are the crystal's own, and leave out the face's states in the gap.", "The moments are sizes, for each element's outermost atoms, however deep those lie. Each is within a sphere whose radius is about 0.4 of its atom's shortest bond, so a change in that bond at the face changes the value by that alone.", "The cut parts a slightly buckled plane of atoms, and a face that ends in the whole plane can have very different values.", "The cut breaks 5.4 P–O (1.52 to 1.54 Å) and 5.4 Ti–O (1.87 to 1.96 Å) bonds per nm², for the two new faces together.", "With a U, the d or f electrons at a face may have several states, and no other was sought.", "The slab is bare and stoichiometric. A learned potential (PET-OMat) chose its cut and starting positions, from which r²SCAN+U relaxed it, with its middle held. A reconstruction may have been missed.", "The remaining notes are on the crystal's structure and ground state.", "In our tests on oxides of divalent Mn or Ni, the gap in r²SCAN with a U was mostly too narrow, by up to 1.8 eV.", "r²SCAN+U can choose the wrong magnetic order, or give one to a crystal that really has none."], "caution": "Some of these results are doubtful; see the notes after them.", "structure": {"cell": {"a": 8.574, "c": 21.021}, "sites": [["Mn", "3a", 0, 0, 0], ["Ti", "6c", 0, 0, 0.1468], ["Ti", "6c", 0, 0, 0.3658], ["P", "18f", 0.0063, 0.2906, 0.7469], ["O", "18f", 0.0078, 0.1905, 0.8077], ["O", "18f", 0.0217, 0.1963, 0.6884], ["O", "18f", 0.0202, 0.8373, 0.9202], ["O", "18f", 0.0322, 0.2, 0.4158]], "relaxed_in": "r²SCAN+U (U = 1.7 eV on Mn and 1.4 eV on Ti)", "starting_structure": "a calculated one from the Materials Project", "slab": {"atoms": 105, "thickness_A": 18.2, "surface_cell": {"a": 8.57, "b": 8.58, "gamma": 90.0}}}, "values": {"surface_energy_J_per_m2": 1.05, "ionisation_energy_eV": 9.53, "electron_affinity_eV": 6.51, "ionisation_energy_hse06_eV": 10.37, "electron_affinity_hse06_eV": 6.26, "gap_at_face_eV": 1.91, "filled_surface_states_above_valence_top_eV": 1.12, "tensile_surface_stress_averaged_over_directions_N_per_m": 0.8, "outer_atoms_move_out_from_slab_middle_A": {"P": -0.28}, "moment_within_spheres_of_topmost_atoms_μB": {"Mn": 4.12}, "their_moment_within_spheres_in_the_crystal_μB": {"Mn": 4.37}}, "ground_state": {"method": "r²SCAN+U", "program": "dft", "energy_above_hull_meV_per_atom": 0, "magnetic_order": "ferromagnetic", "kind_of_order_is_decided_in_this_method": false}, "notes_on_the_results": {"notes": ["Relaxing forms new P–O bonds of 1.66 Å in place of severed ones.", "It moves O atoms by up to 2.4 Å, so the values are of a face that has rearranged, and may no longer end as it was cut.", "Another cut of this face, which the learned potential puts about as low or lower, wasn't calculated to the end or failed a check.", "The remaining notes are on the crystal's structure and ground state.", "The magnetic order is undecided, since the lowest states are too close to rank with confidence. The spins lie 8.6 Å or more apart and hardly couple, so they would be paramagnetic at all but the lowest temperatures.", "The gap depends on the order: in r²SCAN+U and on the same k-points, another state, with opposed spins and no net moment, has a gap that is 0.08 eV wider."]}, "run_times": {"this_property": ["The learned potential PET-OMat, first guess at the structure, which DFT may not use (35 atoms): 15 s on 4 vCPUs (AMD EPYC).", "The learned potential PET-OMat, screening and relaxations of candidate slabs, 6 runs: from 11 s (at most 96 atoms) to 31 min (at most 200 atoms, 12 faces) on 16 vCPUs, summing to 53 min.", "r²SCAN+U relaxation in a fixed cell, 5 runs (spin-polarised, cell with vacuum): from 44 s (70 atoms, 4 k-points, 6 steps) to 3.6 min (140 atoms, 2 k-points, 7 steps) on 16 vCPUs, summing to 10 min.", "r²SCAN+U single point, 13 runs (spin-polarised): from 19 s (70 atoms, 4 k-points, cell with vacuum) to 5.5 min (105 atoms, 9 k-points, cell with vacuum) on 16 vCPUs (AMD EPYC), summing to 18 min.", "r²SCAN+U single point (105 atoms, 49 k-points, spin-polarised, cell with vacuum): 11 min on 32 vCPUs (AMD EPYC).", "r²SCAN+U single point with band energies, 2 runs (105 atoms, bands at 8 k-points, spin-polarised, cell with vacuum): 76 s (9 k-points) and 93 s (16 k-points) on 16 vCPUs (AMD EPYC).", "r²SCAN+U single point with band energies (35 atoms, 16 k-points, bands at 1 k-point, spin-polarised): 26 s on 4 vCPUs (AMD EPYC).", "HSE06 single point with band energies (35 atoms, 16 k-points, bands at 3 k-points, spin-polarised): 77 s on 16 vCPUs (AMD EPYC).", "HSE06 single point, 3 runs (70 atoms, 4 k-points, spin-polarised, cell with vacuum): 2.8 to 3.1 min each on 16 vCPUs (AMD EPYC), summing to 8.8 min.", "r²SCAN+U relaxation in a fixed cell, 2 runs (4 k-points, spin-polarised, cell with vacuum): 1.8 min (105 atoms, 9 steps) and 2.6 min (70 atoms, 23 steps) on 16 vCPUs (AMD EPYC).", "r²SCAN+U single point, 3 runs (spin-polarised, cell with vacuum): from 35 s (70 atoms, 4 k-points) to 96 s (105 atoms, 9 k-points) on 16 vCPUs (AMD EPYC), summing to 3.0 min.", "r²SCAN+U single point with band energies (105 atoms, 9 k-points, bands at 20 k-points, spin-polarised, cell with vacuum): 3.0 min on 16 vCPUs (AMD EPYC).", "Together these used 34 vCPU-hours.", "These runs were for 5 cuts of its faces together."]}}